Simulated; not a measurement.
{"formula": "Rb2NaYF6", "space_group": "Fm-3m", "property": "surface energy and band edges", "of": {"face": "(1 1 1)", "termination": "half a plane of Na, with RbF3 at 1.29 Å beneath it as cut"}, "method": {"name": "r²SCAN on a slab, with HSE06 for the band edges that are marked so", "program": "dft", "known_error": "In our tests on ten faces, ionisation energies were on average 0.4 eV off in HSE06 and 0.8 in r²SCAN, and up to 1.1 and 1.7 too low (MgO), and seven faces' affinities 0.3 and 0.4 eV off on average, and up to 0.9 and 1.2; the surface energy is untested."}, "notes": ["The band edges are the crystal's own, and leave out the face's states in the gap.", "The cut leaves half of one plane on each side, and a face that ends in a whole plane can have very different values.", "The cut breaks 17.8 Rb–F (3.12 Å) and 8.9 Na–F (2.25 Å) bonds per nm², for the two new faces together.", "The slab is bare and stoichiometric. A learned potential (PET-OMat) chose its cut and starting positions, from which r²SCAN relaxed it, with its middle held. A reconstruction may have been missed.", "The remaining notes are on the crystal's structure and ground state.", "The gap of a halide in r²SCAN is typically 25 to 35% too narrow, by our tests."], "caution": "Some of these results are doubtful; see the notes after them.", "structure": {"cell": {"a": 8.829}, "sites": [["Rb", "8c", 0.25, 0.25, 0.25], ["Na", "4a", 0, 0, 0], ["Y", "4b", 0.5, 0.5, 0.5], ["F", "24e", 0.2554, 0, 0]], "relaxed_in": "r²SCAN", "starting_structure": "a measured one from the Crystallography Open Database", "slab": {"atoms": 80, "thickness_A": 20.4, "surface_cell": {"a": 6.24, "b": 10.81, "gamma": 90.0}}}, "values": {"surface_energy_J_per_m2": 0.46, "ionisation_energy_eV": 6.99, "electron_affinity_eV": -0.61, "ionisation_energy_hse06_eV": 8.07, "electron_affinity_hse06_eV": -0.77, "filled_surface_states_above_valence_top_eV": 0.22, "tensile_surface_stress_averaged_over_directions_N_per_m": -0.4, "outer_atoms_move_out_from_slab_middle_A": {"Na": -0.21}}, "ground_state": {"method": "r²SCAN", "program": "dft", "energy_above_hull_meV_per_atom": 3, "magnetic_order": "none"}, "notes_on_the_results": {"notes": ["The slab's lowest empty level lies 1.0 eV below the crystal's conduction band. It isn't counted as a state of the face, since it is bound by under 0.7 eV, if at all, and so probably spreads into the vacuum.", "The gap is wider than any in our tests, so the band edges may be off by more than in those."]}, "run_times": {"this_property": ["The learned potential PET-OMat, first guess at the structure, which DFT may not use (10 atoms): 12 s on 4 vCPUs (Intel Xeon).", "The learned potential PET-OMat, screening and relaxations of candidate slabs, 3 runs (at most 128 atoms): from 76 s (1 face) to 4.3 min (8 faces) on 16 vCPUs, summing to 9.6 min.", "r²SCAN relaxation in a fixed cell, 5 runs (cell with vacuum): from 17 s (30 atoms, 9 k-points, 5 steps) to 87 s (80 atoms, 6 k-points, 7 steps) on 16 vCPUs (Intel Xeon), summing to 3.5 min.", "r²SCAN single point, 3 runs (cell with vacuum): from 16 s (30 atoms, 4 k-points) to 42 s (30 atoms, 16 k-points) on 4 vCPUs (Intel Xeon), summing to 99 s.", "r²SCAN single point, 5 runs (cell with vacuum): from 19 s (60 atoms, 4 k-points) to 56 s (80 atoms, 8 k-points) on 16 vCPUs (Intel Xeon), summing to 3.4 min.", "r²SCAN single point, 4 runs: from 5 s (10 atoms, 96 k-points) to 47 s (40 atoms, 12 k-points, cell with vacuum) on 4 vCPUs, summing to 69 s.", "r²SCAN single point with band energies, 3 runs (cell with vacuum): from 41 s (50 atoms, 16 k-points, bands at 16 k-points) to 2.3 min (80 atoms, 8 k-points, bands at 14 k-points) on 16 vCPUs (Intel Xeon), summing to 4.2 min.", "r²SCAN single point with band energies, 2 runs (10 atoms, bands at 1 k-point): 5 s (3×3×3 k-mesh) and 5 s (4×4×4 k-mesh) on 4 vCPUs (Intel Xeon).", "HSE06 single point (10 atoms, 3×3×3 k-mesh): 10 s on 16 vCPUs (Intel Xeon).", "HSE06 single point, 3 runs (4 k-points, cell with vacuum): from 33 s (30 atoms) to 1.7 min (60 atoms) on 16 vCPUs (Intel Xeon), summing to 3.2 min.", "r²SCAN relaxation in a fixed cell (40 atoms, 6 k-points, cell with vacuum, 5 steps): 57 s on 4 vCPUs (Intel Xeon 6975P-C).", "Together these used 6.6 vCPU-hours.", "These runs were for 3 cuts of its faces together."]}}